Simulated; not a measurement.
{"material": "amorphous AlSmO₃ on InGaAs₂", "family": "amorphous insulators on silicon, germanium and other cubic channels", "design": {"channel": "InGaAs2", "host": "Sm", "guest": "Al", "share": 0.5, "nitrogen": 0}, "what": "one cell of amorphous AlSmO₃", "formula": "Al21Sm21O63", "method": "Quenched from the melt with the learned potential PET-MAD, which also gave the vibrations, and relaxed with its cell in r²SCAN (our DFT code). The gap with vibrations is from one snapshot, so its difference from the gap at rest is noisy. A gap is at Γ. It passes over one filled level for every 20 anions, and up to as many empty ones that are spread over fewer than ten atoms. The optical permittivity is from r²SCAN in VASP.", "check_against_measurements": {"summary": "This method failed its check, against internal photoemission from one group on 12 channels and photoemission from seven groups on silicon. Between channels, a change in the insulator's conduction edge over the channel's valence edge was 0.68 eV off (root mean square), where 0.5 was allowed and predicting no change gives 0.70. A change of insulator was 0.69 eV off for electrons, against 0.64, and 0.87 for holes, against 0.92. Without silica, both were about twice as far off as predicting no change. Against internal photoemission, the conduction edges of insulators other than silica lay 0.5 eV too low on silicon, on average, and 0.5 eV too high on germanium. Barriers for holes were 0.7 eV too high on average, and Al₂O₃'s and HfO₂'s on silicon 0.9 to 2.3 eV too high. Nine of the alloy channels weren't compared, SiGe among them. The channel's gap, which the barrier for electrons subtracts, is unchecked, as are the density, the permittivity and the bonds.", "properties": {}}, "known_limit": "Where our DFT code holds a lanthanide's 4f shell in the core, it uses pslibrary's PAW files with an added f projector. That projector was set by agreement with VASP, so a repeat in VASP isn't wholly independent.", "caveats": ["The learned potential treated Sm as Y. DFT has Sm with its 4f shell in the core, so the edges leave out any 4f levels.", "By our own rule, a cell is partly crystallised if its cations' strongest Bragg peak is over half a perfect crystal's. Glassy ones have 0.15 to 0.4 of it, and some lie between.", "The hybrid's gaps of these glasses can miss those of real films by about 2 eV either way. Silica's is 9.9 eV against a measured 8.9 (Afanas'ev and Stesmans, 2000)."], "quench_ps": 14.1, "partly_crystallised": false, "density_g_cm3": 5.117, "optical_permittivity_zz": 3.26, "gap_ev": {"r2scan": 4.1, "hse06": 5.116, "dielectric_dependent_pbe0": 6.372, "dielectric_dependent_pbe0_with_vibrations": 6.161}, "cations": {"Al": {"anions_around": 4.095, "median_bond_angstrom": 1.766}, "Sm": {"anions_around": 6.286, "median_bond_angstrom": 2.372}}, "largest_force_left_ev_angstrom": 0.052, "structure_from_learned_potential": {"lattice_angstrom": [[11.411, 0.0, 0.0], [0.0, 11.411, 0.0], [0.0, 0.0, 11.411]], "sites_fractional": [["O", 0.9217, 0.6712, 0.3694], ["Sm", 0.9252, 0.1171, 0.6799], ["O", 0.9127, 0.8717, 0.9222], ["O", 0.789, 0.1657, 0.5546], ["O", 0.3562, 0.3489, 0.7692], ["O", 0.1053, 0.6228, 0.203], ["Al", 0.3285, 0.6493, 0.9969], ["Al", 0.9175, 0.387, 0.7105], ["Sm", 0.4339, 0.9469, 0.104], ["Al", 0.5479, 0.2293, 0.9858], ["Al", 0.4381, 0.2252, 0.731], ["Al", 0.5922, 0.6503, 0.4865], ["Al", 0.2049, 0.5722, 0.4759], ["O", 0.4438, 0.3458, 0.9978], ["O", 0.3435, 0.5933, 0.1396], ["O", 0.2051, 0.732, 0.9718], ["Al", 0.8913, 0.8415, 0.7721], ["O", 0.6002, 0.0691, 0.4407], ["O", 0.5787, 0.7438, 0.7614], ["Sm", 0.083, 0.2354, 0.076], ["O", 0.3997, 0.0379, 0.2841], ["O", 0.0714, 0.4882, 0.4241], ["Sm", 0.3395, 0.3965, 0.1441], ["Al", 0.0072, 0.5631, 0.3081], ["O", 0.2744, 0.6623, 0.3693], ["O", 0.0006, 0.3004, 0.6091], ["O", 0.6166, 0.6298, 0.9891], ["O", 0.5607, 0.5738, 0.3571], ["O", 0.6527, 0.3109, 0.4307], ["Sm", 0.1628, 0.8589, 0.6353], ["Sm", 0.9408, 0.0514, 0.277], ["Al", 0.8281, 0.3826, 0.1526], ["O", 0.0146, 0.489, 0.78], ["Sm", 0.711, 0.9093, 0.529], ["O", 0.5366, 0.1235, 0.0938], ["O", 0.3311, 0.5339, 0.8996], ["O", 0.2944, 0.9177, 0.5064], ["O", 0.8557, 0.6876, 0.7658], ["Al", 0.2879, 0.8393, 0.8806], ["O", 0.8669, 0.2663, 0.7943], ["Sm", 0.4825, 0.4109, 0.4572], ["O", 0.9035, 0.3017, 0.0413], ["Sm", 0.9368, 0.6564, 0.569], ["Sm", 0.1804, 0.4162, 0.847], ["O", 0.7697, 0.0515, 0.2035], ["Sm", 0.0766, 0.868, 0.0366], ["O", 0.26, 0.8331, 0.1937], ["Al", 0.8688, 0.7985, 0.2965], ["O", 0.9821, 0.623, 0.9908], ["O", 0.2382, 0.2423, 0.1946], ["Al", 0.8088, 0.2386, 0.9351], ["O", 0.3405, 0.817, 0.7334], ["O", 0.7972, 0.4921, 0.8684], ["Sm", 0.6865, 0.5745, 0.715], ["O", 0.6185, 0.888, 0.9653], ["O", 0.4193, 0.767, 0.958], ["O", 0.7289, 0.7088, 0.5376], ["O", 0.7529, 0.7722, 0.2014], ["O", 0.5794, 0.4673, 0.8368], ["O", 0.8356, 0.4731, 0.6088], ["Al", 0.2437, 0.6845, 0.2203], ["O", 0.959, 0.867, 0.1915], ["O", 0.2885, 0.4449, 0.4964], ["O", 0.0048, 0.2119, 0.3767], ["O", 0.5176, 0.2389, 0.6008], ["O", 0.772, 0.0897, 0.932], ["Al", 0.6773, 0.4782, 0.9669], ["Sm", 0.3789, 0.8352, 0.3586], ["Al", 0.6418, 0.1924, 0.5248], ["Sm", 0.2072, 0.0792, 0.8197], ["O", 0.8533, 0.9134, 0.4013], ["O", 0.53, 0.1734, 0.8431], ["Al", 0.9178, 0.5838, 0.863], ["Sm", 0.615, 0.6523, 0.1876], ["O", 0.7963, 0.2848, 0.2634], ["Al", 0.0489, 0.5343, 0.0885], ["O", 0.0961, 0.0555, 0.6633], ["Al", 0.343, 0.181, 0.2909], ["O", 0.5059, 0.7782, 0.513], ["O", 0.1463, 0.8953, 0.8316], ["O", 0.2997, 0.1967, 0.4374], ["Al", 0.478, 0.8182, 0.6648], ["Sm", 0.7866, 0.9251, 0.0642], ["O", 0.7192, 0.4845, 0.1198], ["Al", 0.5654, 0.7509, 0.9146], ["O", 0.5053, 0.809, 0.2157], ["O", 0.1346, 0.6654, 0.5749], ["O", 0.5548, 0.5369, 0.5842], ["O", 0.7921, 0.9527, 0.7105], ["O", 0.1401, 0.2394, 0.8954], ["O", 0.315, 0.977, 0.9544], ["Sm", 0.145, 0.2971, 0.4782], ["O", 0.9724, 0.8301, 0.6407], ["O", 0.6788, 0.3108, 0.9823], ["O", 0.5443, 0.9603, 0.6535], ["Sm", 0.4064, 0.0634, 0.5264], ["Sm", 0.8535, 0.3202, 0.4464], ["Al", 0.439, 0.4331, 0.8665], ["O", 0.1547, 0.4323, 0.0432], ["O", 0.0415, 0.0573, 0.1013], ["O", 0.4491, 0.3014, 0.2769], ["Sm", 0.6329, 0.1711, 0.2612], ["O", 0.3399, 0.1164, 0.6959], ["O", 0.9537, 0.4675, 0.1988], ["Sm", 0.6382, 0.0116, 0.82]]}, "structure_after_r2scan": {"lattice_angstrom": [[12.106, 0.056, 0.122], [0.056, 11.081, 0.172], [0.122, 0.172, 11.451]], "sites_fractional": [["O", 0.913, 0.6445, 0.3535], ["Sm", 0.9344, 0.1005, 0.6441], ["O", 0.9087, 0.8897, 0.9138], ["O", 0.7817, 0.1708, 0.5482], ["O", 0.3822, 0.3568, 0.7567], ["O", 0.1001, 0.6326, 0.1966], ["Al", 0.3278, 0.6518, 0.0021], ["Al", 0.9209, 0.3851, 0.718], ["Sm", 0.4186, 0.9519, 0.1257], ["Al", 0.5559, 0.2172, 0.9744], ["Al", 0.4542, 0.226, 0.7172], ["Al", 0.5846, 0.6416, 0.501], ["Al", 0.1639, 0.551, 0.4922], ["O", 0.4544, 0.3309, 0.9849], ["O", 0.3336, 0.5968, 0.1467], ["O", 0.2105, 0.7363, 0.9733], ["Al", 0.8854, 0.8538, 0.7701], ["O", 0.6078, 0.077, 0.4239], ["O", 0.5717, 0.7455, 0.7757], ["Sm", 0.0829, 0.2554, 0.0599], ["O", 0.3924, 0.0591, 0.293], ["O", 0.0628, 0.4649, 0.4107], ["Sm", 0.3352, 0.3994, 0.1116], ["Al", 0.0102, 0.5489, 0.2937], ["O", 0.2555, 0.6131, 0.3791], ["O", 0.9932, 0.3011, 0.6152], ["O", 0.5889, 0.6072, 0.0096], ["O", 0.5253, 0.5928, 0.3722], ["O", 0.6509, 0.3236, 0.4056], ["Sm", 0.1699, 0.867, 0.6345], ["Sm", 0.9396, 0.0592, 0.2747], ["Al", 0.8466, 0.3795, 0.1472], ["O", 0.0047, 0.4856, 0.7951], ["Sm", 0.6978, 0.9133, 0.5179], ["O", 0.5443, 0.1126, 0.0896], ["O", 0.3488, 0.532, 0.9083], ["O", 0.3044, 0.9064, 0.5015], ["O", 0.8633, 0.6973, 0.7569], ["Al", 0.2906, 0.8499, 0.8869], ["O", 0.8615, 0.2572, 0.7903], ["Sm", 0.4775, 0.3989, 0.4502], ["O", 0.8972, 0.291, 0.0308], ["Sm", 0.9198, 0.6986, 0.5522], ["Sm", 0.1968, 0.4437, 0.801], ["O", 0.7693, 0.0498, 0.2146], ["Sm", 0.0612, 0.8678, 0.023], ["O", 0.2687, 0.8223, 0.2225], ["Al", 0.866, 0.7844, 0.2929], ["O", 0.9849, 0.6508, 0.9804], ["O", 0.2343, 0.2506, 0.1947], ["Al", 0.8038, 0.2311, 0.9302], ["O", 0.3418, 0.8211, 0.7412], ["O", 0.7926, 0.514, 0.8909], ["Sm", 0.6949, 0.5699, 0.7161], ["O", 0.6245, 0.8635, 0.9756], ["O", 0.4157, 0.7715, 0.9654], ["O", 0.715, 0.7024, 0.5328], ["O", 0.7462, 0.7678, 0.2168], ["O", 0.5906, 0.4623, 0.8426], ["O", 0.8425, 0.4778, 0.6172], ["Al", 0.2331, 0.6725, 0.2333], ["O", 0.9438, 0.8644, 0.1863], ["O", 0.2085, 0.4404, 0.5942], ["O", 0.9948, 0.1653, 0.435], ["O", 0.531, 0.2399, 0.5869], ["O", 0.7539, 0.084, 0.9355], ["Al", 0.6753, 0.4713, 0.9783], ["Sm", 0.3843, 0.777, 0.3773], ["Al", 0.6485, 0.2018, 0.5063], ["Sm", 0.2278, 0.0986, 0.8131], ["O", 0.8642, 0.8759, 0.4188], ["O", 0.5362, 0.1677, 0.8314], ["Al", 0.9154, 0.5914, 0.8647], ["Sm", 0.6134, 0.6444, 0.2013], ["O", 0.8405, 0.2766, 0.2663], ["Al", 0.0595, 0.5553, 0.0696], ["O", 0.1256, 0.0842, 0.6408], ["Al", 0.3441, 0.2068, 0.2885], ["O", 0.5023, 0.7673, 0.5361], ["O", 0.1562, 0.9106, 0.8329], ["O", 0.3271, 0.2401, 0.4384], ["Al", 0.4756, 0.8191, 0.6784], ["Sm", 0.7778, 0.9226, 0.0692], ["O", 0.7269, 0.4683, 0.1303], ["Al", 0.554, 0.7378, 0.9293], ["O", 0.5065, 0.8102, 0.2314], ["O", 0.1053, 0.6786, 0.5592], ["O", 0.5635, 0.5147, 0.5891], ["O", 0.7794, 0.9429, 0.6986], ["O", 0.154, 0.2646, 0.8793], ["O", 0.322, 0.9886, 0.9536], ["Sm", 0.1509, 0.2512, 0.5189], ["O", 0.9789, 0.8785, 0.6516], ["O", 0.6792, 0.3019, 0.9873], ["O", 0.5408, 0.9611, 0.6478], ["Sm", 0.4195, 0.06, 0.5026], ["Sm", 0.872, 0.3317, 0.4553], ["Al", 0.4535, 0.4324, 0.8618], ["O", 0.1593, 0.4557, 0.0223], ["O", 0.0453, 0.0646, 0.1018], ["O", 0.448, 0.3201, 0.2567], ["Sm", 0.6446, 0.1927, 0.2404], ["O", 0.3517, 0.1287, 0.6758], ["O", 0.9698, 0.4646, 0.1708], ["Sm", 0.6353, 0.9926, 0.8192]]}, "run_times": ["r²SCAN and HSE06 on the channel's crystal in our DFT code (8 atoms): 279 s on 16 vCPUs (AMD EPYC).", "melt, quench and vibrations of the glass with PET-MAD, 6 runs (105 atoms): 2,243 to 2,611 s each on 4 vCPUs (AMD EPYC).", "r²SCAN relaxation of the glass in our DFT code, 6 runs (105 atoms): 200 to 678 s each on 16 vCPUs (AMD EPYC, Intel Xeon).", "levels of the glass in our DFT code, once with HSE06 and twice with dielectric-dependent PBE0, 6 runs (105 atoms): 163 to 250 s each on 16 vCPUs (AMD EPYC).", "melt and quench of the insulator on the channel with PET-MAD, 10 runs (250 atoms): 831 to 1,536 s each on 16 vCPUs (AMD EPYC, Intel Xeon).", "r²SCAN relaxation of the stack in our DFT code, 10 runs (250 atoms): 314 to 713 s each on 16 vCPUs (AMD EPYC, Intel Xeon)."]}